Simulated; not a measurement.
{"formula": "Ti5GeSb2", "space_group": "I4/mcm", "property": "relaxed structure and formation energy", "method": {"name": "r²SCAN", "program": "dft", "known_error": "On compounds other than oxides and halides in our tests, it missed measured formation enthalpies by 0.06 eV per atom and volumes by 1.6% on average. Its competing phases and elements may have used one too. Put on one zero, their energies agreed within 0.13 meV per atom in nine of ten, but about one magnetic run in fifty ended in another state."}, "notes": ["A learned potential took the relaxation's first steps, and DFT finished it. No distortion of lower symmetry was looked for, except any that an order of spins or orbitals brings, so the crystal may be unstable against one.", "The values with spin–orbit coupling rest on a further run, with no atom moved. All the others leave it out.", "The hull is built from a list of measured and predicted phases of these elements, in the same method. Most of those were relaxed by a learned potential and then loosely by DFT, which in a few left the potential's cell as it was.", "In our tests the cohesive energies of 22 transition metals missed by 0.4 eV per atom on average, and a compound carries its elements' errors in proportion.", "The states at the Fermi level are averaged over about 0.1 eV.", "A label such as Ti1 counts that element's sites, in the structure's order.", "The formation energy is relative to ω-Ti (lower in r²SCAN than its usual form), diamond Ge and rhombohedral Sb.", "Our list of phases has no other structure of this formula, so none was compared."], "values": {"formation_energy_eV_per_atom": -0.657, "energy_above_hull_meV_per_atom": 0, "cohesive_energy_eV_per_atom": 4.71, "band_gap_eV": 0.0, "states_at_fermi_level_per_eV_per_atom": 0.8, "unenhanced_sommerfeld_coefficient_mJ_per_K2_per_mol_of_atoms": 1.89, "density_g_per_cm3": 6.57, "volume_Å3_per_atom": 17.54, "magnetic_order": "none", "formation_energy_with_spin_orbit_eV_per_atom": -0.656, "band_gap_with_spin_orbit_eV": 0.0, "states_at_fermi_level_with_spin_orbit_per_eV_per_atom": 0.8, "dimensions_of_bonding": 3, "is_polar": false, "nearest_neighbours_Å": {"Ge–Ge": 2.59, "Ti–Ti": 2.59, "Ti–Ge": 2.69, "Ti–Sb": 2.74}, "neighbours": {"Ti1": "10 Ti (2 at 2.59 and 8 at 3.34 Å) and 4 Sb at 2.74 Å", "Ti2": "2 Ge at 2.69 Å, 4 Sb (2 at 2.78 and 2 at 3.03 Å) and 9 Ti at 3.01 to 3.34 Å", "Ge": "2 Ge at 2.59 Å and 8 Ti at 2.69 Å", "Sb": "10 Ti (2 at 2.74, 4 at 2.78 and 4 at 3.03 Å)"}, "shortest_distances_of_other_pairs_Å": {"Sb–Sb": 3.62}, "lowest_mixture_of_other_formulas": [{"formula": "Ti10GeSb6", "space_group": "P-31m", "share_of_atoms": 0.455, "formation_energy_eV_per_atom": -0.622, "structure_is_from": "Alexandria"}, {"formula": "Ti6GeSb2", "space_group": "P-62m", "share_of_atoms": 0.402, "formation_energy_eV_per_atom": -0.607, "structure_is_from": "OQMD"}, {"formula": "Ti5Ge3", "space_group": "P6_3/mcm", "share_of_atoms": 0.143, "formation_energy_eV_per_atom": -0.75, "structure_is_from": "the Materials Project"}], "energy_above_that_mixture_meV_per_atom": -23}, "structure": {"cell": {"a": 10.413, "c": 5.177}, "sites": [["Ti", "4b", 0, 0.5, 0.25], ["Ti", "16k", 0.0736, 0.214, 0], ["Ge", "4a", 0, 0, 0.25], ["Sb", "8h", 0.1639, 0.6639, 0]], "relaxed_in": "r²SCAN", "before_relaxation": {"source": "a calculated one from the Materials Cloud three-dimensional crystals database, as copied in the data set Massive Atomic Diversity", "space_group": "I4/mcm", "cell": {"a": 10.342, "c": 5.113}, "sites": [["Ti", "4b", 0, 0.5, 0.25], ["Ti", "16k", 0.0733, 0.2139, 0], ["Ge", "4a", 0, 0, 0.25], ["Sb", "8h", 0.1645, 0.6645, 0]]}}, "notes_on_the_results": {"notes": ["The relaxed crystal is itself among the listed phases, one from OQMD.", "No lower state came from starting with parallel or opposed spins. The first, coarse run had moments, which died in the relaxation."]}, "run_times": {"relaxation_and_ground_state": ["r²SCAN single point, 7 runs (16 atoms): from 15 s (45 k-points, spin-polarised) to 32 s (160 k-points, spin-polarised, light settings) on 4 vCPUs (AMD EPYC), summing to 2.6 min.", "r²SCAN single point, 4 runs (spin-polarised, light settings): from 12 s to 19 s (both of those: 16 atoms, 160 k-points) on 16 vCPUs, summing to 67 s.", "r²SCAN relaxation, 2 runs (16 atoms, 160 k-points, spin-polarised, 4 steps): 18 s each on 16 vCPUs (AMD EPYC).", "r²SCAN single point with band energies (16 atoms, 160 k-points, bands at 129 k-points): 11 s on 16 vCPUs (AMD EPYC).", "r²SCAN single point with density of states (16 atoms, 81 k-points, 648-point k-mesh for the density of states): 9 s on 16 vCPUs (AMD EPYC).", "r²SCAN+SOC single point with density of states (16 atoms, 81 k-points, 648-point k-mesh for the density of states): 35 s on 16 vCPUs (AMD EPYC).", "Together these used 52 vCPU-minutes."]}}